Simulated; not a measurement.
{"formula": "PbTmInCl6", "space_group": "P-31c", "property": "effective masses", "method": {"name": "r²SCAN+rVV10 without spin–orbit coupling or phonons, as the bare bands' conductivity masses, averaged over each edge's carriers at 300 K", "program": "Our DFT code and BoltzTraP2 26.3.1", "known_error": "Without spin–orbit coupling, masses in compounds of Tl, Pb, Bi, Po or At can be far off, and in our tests on two lead chalcogenides were about four times the measured ones or more."}, "notes": ["A carrier's mass is the harmonic mean over directions.", "The distance to the next band is the least at one k-point, among the states within 0.1 eV of the edge.", "Spin–orbit coupling on its heavy atoms can change the masses markedly.", "Real 4f levels, which are left out, can lie within the gap, and then take the place of a band edge.", "The remaining notes are on the crystal's structure and ground state.", "Tm is calculated as trivalent, with its 4f electrons held in the core, so their moment and levels are left out. Its PAW file is pslibrary's, regenerated with an added f projector that was set by agreement with VASP.", "Tm's empty 4f level may really lie below the conduction band, and narrow the gap.", "The gap in r²SCAN+rVV10 is usually too narrow, unless a real 4f level lies inside it.", "With spin–orbit coupling a gap in r²SCAN+rVV10 is usually too narrow, so it needn't be nearer the real one than the gap without.", "The ground state's values with spin–orbit coupling are our DFT code's without it, plus the changes that VASP finds in r²SCAN, since our DFT code can't add it with our PAW files that hold 4f electrons in the core."], "caution": "The crystal's structure or ground state is in some doubt; see the notes after the results.", "values": {"electron_mass_mₑ": 1.3, "electron_masses_by_direction_mₑ": {"in the ab plane": 1.1, "along c": 2.5}, "electron_density_of_states_mass_mₑ": 1.3, "effective_density_of_conduction_states_at_300_K_per_cm3": 3.7e+19, "conduction_bottom_at": "Γ", "distance_to_the_next_conduction_band_eV": 0.03, "hole_mass_mₑ": 2.4, "hole_masses_by_direction_mₑ": {"in the ab plane": 1.7, "along c": 14}, "hole_density_of_states_mass_mₑ": 2.9, "effective_density_of_valence_states_at_300_K_per_cm3": 1.2e+20, "valence_top_at": "Γ", "distance_to_the_next_valence_band_eV": 0.0}, "structure": {"cell": {"a": 7.234, "c": 12.539}, "sites": [["Pb", "2c", "1/3", "2/3", 0.25], ["Tm", "2d", "2/3", "1/3", 0.25], ["In", "2b", 0, 0, 0], ["Cl", "12i", 0.03, 0.3841, 0.6304]], "relaxed_in": "r²SCAN+rVV10", "starting_structure": "a calculated one from the Alexandria database"}, "ground_state": {"method": "r²SCAN+rVV10", "program": "our DFT code", "energy_above_hull_meV_per_atom": 48, "magnetic_order_without_4f_moments": "none"}, "notes_on_the_results": {"notes": ["The remaining notes are on the crystal's structure and ground state.", "The ground state's band edges weren't searched for again with spin–orbit coupling, so its gap with that may be too wide."]}, "run_times": {"this_property": ["Our DFT code, r²SCAN+rVV10 single point with band energies, 5 runs (18 atoms, 32 k-points): from 9 s (bands at 24 k-points) to 55 s (bands at 320 k-points) on 16 vCPUs (Intel Xeon), summing to 2.3 min.", "Our DFT code, r²SCAN+rVV10 single point with band energies (18 atoms, 32 k-points, bands at 3 k-points): 29 s on 4 vCPUs (Intel Xeon).", "BoltzTraP2, band interpolation and Boltzmann transport (18 atoms, 7 bands, 132 irreducible k-points): 9 s on 4 vCPUs (AMD EPYC).", "Together these used 39 vCPU-minutes."]}}